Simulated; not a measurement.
{"formula": "Mn6CN", "space_group": "R-3", "property": "magnetic ground state among collinear orders", "method": {"name": "r²SCAN", "program": "dft", "known_error": "On metals of V to Ni other than oxides and halides in our tests, it told rightly whether a magnet has a net moment or is an antiferromagnet in 82 of 96, made strong magnets' net moments 14% too large on average, and gave moments to 13 of 22 that have no magnetic order. Its competing phases and elements may have used any of our builds. Put on one zero, their energies agreed within 0.13 meV per atom in nine of ten, but about one magnetic run in fifty ended in another state."}, "notes": ["The moments are spins alone, and a site's is that within a sphere whose radius is about 0.4 of its atom's shortest bond.", "Plain r²SCAN's moments in the antiferromagnetic metals that we tested were about right where the measured ones are large, but 1 to 2 μB too high where those are about 2 μB or less. Plain r²SCAN also gives moments, small or large, to many metals that have no magnetic order.", "r²SCAN's large moments on Mn made several metals' volumes over 5% too large in our tests."], "caution": "Some of these results are doubtful; see the notes after them.", "values": {"magnetic_order": "antiferromagnetic", "kind_of_order_is_decided_in_this_method": true, "net_moment_μB_per_formula_unit": 0.0, "site_moments_μB": {"Mn": [3.13, -3.13, 3.02, -3.02, 2.94, -2.94], "C": [0.1, -0.1], "N": [0.05, -0.05]}, "list_of_orders": [{"order": "the ground state's order (spins opposed in 2/3 of the Mn–Mn pairs at 2.78 Å, 2/3 of the bridged Mn–Mn pairs at 2.79 Å, 2/3 of the other Mn–Mn pairs at 2.80 Å and none of the Mn–Mn pairs at 3.94 Å)", "energy_meV_per_magnetic_atom": -53}, {"order": "spins opposed in 1/3 of the Mn–Mn pairs at 2.78 Å, 2/9 of the bridged Mn–Mn pairs at 2.79 Å, half of the other Mn–Mn pairs at 2.80 Å and half of the Mn–Mn pairs at 3.94 Å", "energy_meV_per_magnetic_atom": -16.8}, {"order": "spins opposed in all of the Mn–Mn pairs at 2.78 Å, none of the bridged Mn–Mn pairs at 2.79 Å, half of the other Mn–Mn pairs at 2.80 Å and half of the Mn–Mn pairs at 3.94 Å", "energy_meV_per_magnetic_atom": -3.7}, {"order": "parallel spins", "energy_meV_per_magnetic_atom": 0}, {"order": "spins opposed in 1/3 of the Mn–Mn pairs at 2.78 Å, 5/9 of the bridged Mn–Mn pairs at 2.79 Å, all of the other Mn–Mn pairs at 2.80 Å and all of the Mn–Mn pairs at 3.94 Å", "energy_meV_per_magnetic_atom": 47}]}, "structure": {"cell": {"a": 4.918, "c": 13.626}, "sites": [["Mn", "18f", 0.0015, 0.3315, 0.2501], ["C", "3a", 0, 0, 0], ["N", "3b", 0, 0, 0.5]], "relaxed_in": "r²SCAN", "starting_structure": "a calculated one from the Alexandria database"}, "ground_state": {"method": "r²SCAN", "program": "dft", "energy_above_hull_meV_per_atom": 57}, "notes_on_the_results": {"notes": ["By their coarse meshes of k-points, the list's energies can be several meV off.", "Spins are opposed in 2/3 of the Mn–Mn pairs at 2.79 Å and in 2/3 at 2.81 Å. The spins form alternating (100) layers, 1.4 Å apart. The pairs that N bridges at over 140° are Mn–N–Mn at 3.99 Å (180°), all parallel.", "This is the lowest state found from 15 collinear starts. The list's distances and energies, per Mn, are from rougher runs with fewer k-points, on the structure relaxed from parallel spins. With the two compared states relaxed and with the full k-points, this state lies 69 meV per Mn below parallel spins. The list leaves out further states, from −0.6 up.", "In its magnetic order, a distortion strains the crystal by up to 1.7% and shifts atoms by up to 0.06 Å, which is averaged out in the structure that is given. Before that averaging, 1/3 of Mn has 1 N at 2.00 Å, 1/3 has 1 N at 1.96 Å and 1/3 has 1 N at 2.03 Å."]}}